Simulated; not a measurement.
{"title": "On SnF₄(001), one Sn atom takes 1 C₂H₅ in exchange for the surface's halide", "sort": "ligand exchange", "process": "A model of a step in thermal atomic layer etching. Materials and reagents are varied systematically, so this pair needn't be a known or workable etch.", "surface": "SnF₄(001). The reacting atom is one of the top Sn atoms, chosen for its low coordination. It starts with 6 F as neighbours, of which 2 F are terminal.", "notation": "Each energy is that of its equation's right side less the left, so it's negative where energy is released. What isn't in square brackets is a gas.", "series": [{"series": "On fluorides and fluorinated surfaces, a metal atom takes 1 C₂H₅ in exchange for the surface's halide", "what_changes": "the surface", "here": "SnF₄(001)"}, {"series": "On SnF₄(001), one Sn atom takes 1 of an anionic ligand in exchange for the surface's halide", "what_changes": "the ligand", "here": "C₂H₅"}, {"series": "On SnF₄(001), one Sn atom takes one C₂H₅ after another", "what_changes": "their number", "here": 1}], "method": {"slab": "The slab was cut from the crystal, at r²SCAN+rVV10's lattice, as a stoichiometric and nonpolar one whose ending the learned potential PET-MAD chose. Both its sides were relaxed in r²SCAN+rVV10 before its lowest atoms were held. For this record DFT relaxed all but the 40 held atoms of the slab's 150 (Sn₃₀F₁₂₀), in a periodic cell of 12.84 by 12.84 Å at 90° (1.65 nm²) that is 30 Å high.", "dft": "Plane-wave PAW DFT in our DFT code, with a cutoff of 570 eV (around which the plane waves fade out), the Γ point alone, Gaussian smearing of 0.02 eV and a dipole correction. Each gas is one molecule in a box, at the same cutoff. Structures were converged on r²SCAN+rVV10's own forces, to 0.03 eV/Å unless a doubt says otherwise, by our optimiser, in which a learned potential only chooses the next point. Each energy is then a single point with a search for lower electronic states, magnetic ones included. The values in HSE06-D3(BJ), rev-vdW-DF2, RPBE and ωB97M-V are such single points on r²SCAN+rVV10's structures, and not those methods' own minima or saddles. RPBE has no dispersion term, so can put a state that dispersion binds, as it does a large adsorbed molecule, far too high.", "search": "Each changed surface was searched with the potential PET-MAD-S 1.6, learned from r²SCAN without spin, with D3(BJ) added, in 288 to 480 relaxations from random starts, short hot dynamics, ligands placed anew and hops of anions. Only forms in which every ligand is whole and bonded to the reacting atom, and no other metal atom has moved by over 1.6 Å, were counted. Those counts include a deeper search, from new starts and with more moves of anions, for the surface without its Sn atom and 4 F. The vacancy was also searched without the limit on moves, which gained 0.1 eV at most. Molecules' shapes and spins were searched with the learned potential OrbMol-v2. DFT relaxed the lowest one or few of each, and its own lowest is given. A lower form may exist.", "crystal": "The bulk crystal is SnF₄ in the space group I4/mmm, relaxed in r²SCAN+rVV10, with a 6×6×7 mesh of k-points."}, "known_errors": ["This sort missed our check against the temperatures at which chlorosilanes and TiCl₄ begin to etch fluoride powders, which tests only an order. Over 17 cases, the energy of an atom's whole removal from one flat face in r²SCAN+rVV10 put 28 of 38 like pairs (74%) in the measured order, where the mark was 75% and chance gives 50%. Those cases rest on seven slabs, and no other ligand or sort of surface was tested.", "A search with twice the effort and another seed led DFT to a form of one of the changed surfaces over 0.1 eV lower in 11 of 46 repeated cases (by up to 1.33 eV). Those repeats were made without any deeper search. On halides, slabs with 1.5 to 2.1 times the atoms changed 12 cases' energies by 0.076 eV on average (2.1% of their mean size), and by at most 0.22. VASP, on the same structures and where it found the same total moments, changed 26 cases' energies by 0.035 eV on average (1.3% of their mean size), and by at most 0.18. A finer k-mesh changed 24 cases' energies by 0.007 eV on average (0.2% of their mean size), and by at most 0.08.", "With two or more ligands on the atom, one search alone can miss a far lower form. ", "Molecules and crystals passed our check of the changes between like cases, against measured or tabulated enthalpies, which include the vibrations that these energies lack. r²SCAN+rVV10's mean errors, with their shares of the enthalpies' mean size, were 0.17 eV (5%) for 19 sublimations of halides, 0.10 eV (9%) for 13 gaseous dimers and adducts, 0.31 eV (33%) for 9 gas reactions that each exchange two to four F for Cl (half of it from InF₃ alone) and 0.33 eV (35%) for 4 reactions that form gaseous acetylacetonates. In the first two groups its values mostly lie above the enthalpies. On r²SCAN+rVV10's structures the four shares were 4, 8, 50 and 52% in HSE06-D3(BJ); 11, 10, 39 and 46% in rev-vdW-DF2; 43, 42, 41 and 53% in RPBE; 4, 5, 35 and 24% in ωB97M-V.", "Energies are electronic ones, extrapolated to no smearing, with no zero-point, thermal or entropy terms and no spin–orbit coupling. They hold for this slab and coverage, and the slab's size wasn't varied for this case.", "These are differences between minima. No barrier was calculated, nor any decomposition of the ligands, and each gas is the one written molecule, though some would condense or form larger ones."], "values": [{"quantity": "energy to take up the last ligand from its acid", "definition": "[the starting surface] + C₂H₆ → [the surface with 1 C₂H₅ on its Sn atom and 1 F fewer] + HF", "eV": {"r²SCAN+rVV10": 0.02, "HSE06-D3(BJ)": -0.17, "rev-vdW-DF2": -0.13, "RPBE": 0.23, "ωB97M-V": -0.1}, "agreement": "The 4 methods with dispersion lie on both sides of zero, and span 0.19 eV."}, {"quantity": "energy for the atom to leave with its ligands", "definition": "[the surface with 1 C₂H₅ on its Sn atom and 1 F fewer] → [the surface without its Sn atom and 4 F] + SnF₃(C₂H₅)", "eV": {"r²SCAN+rVV10": 4.84, "HSE06-D3(BJ)": 4.37, "rev-vdW-DF2": 3.59, "RPBE": 1.52, "ωB97M-V": 4.61}, "agreement": "The 4 methods with dispersion agree on the sign, and span 1.25 eV, or 26% of r²SCAN+rVV10's value. RPBE, without dispersion, has the same sign as r²SCAN+rVV10."}, {"quantity": "energy for the atom to leave as its plain halide", "definition": "[the starting surface] → [the surface without its Sn atom and 4 F] + SnF₄", "eV": {"r²SCAN+rVV10": 4.56, "HSE06-D3(BJ)": 4.04, "rev-vdW-DF2": 3.28, "RPBE": 1.47, "ωB97M-V": 4.3}, "agreement": "The 4 methods with dispersion agree on the sign, and span 1.28 eV, or 28% of r²SCAN+rVV10's value. RPBE, without dispersion, has the same sign as r²SCAN+rVV10."}, {"quantity": "energy of the whole removal from this site", "definition": "[the starting surface] + C₂H₆ → [the surface without its Sn atom and 4 F] + SnF₃(C₂H₅) + HF", "eV": {"r²SCAN+rVV10": 4.87, "HSE06-D3(BJ)": 4.2, "rev-vdW-DF2": 3.47, "RPBE": 1.75, "ωB97M-V": 4.51}, "agreement": "The 4 methods with dispersion agree on the sign, and span 1.40 eV, or 29% of r²SCAN+rVV10's value. RPBE, without dispersion, has the same sign as r²SCAN+rVV10."}, {"quantity": "energy of the whole removal from the bulk crystal", "definition": "[one Sn atom's share of the bulk crystal] + C₂H₆ → SnF₃(C₂H₅) + HF", "eV": {"r²SCAN+rVV10": 2.43, "HSE06-D3(BJ)": 1.9, "rev-vdW-DF2": 1.66, "RPBE": 0.57, "ωB97M-V": 2.18}, "agreement": "The 4 methods with dispersion agree on the sign, and span 0.77 eV, or 32% of r²SCAN+rVV10's value. RPBE, without dispersion, has the same sign as r²SCAN+rVV10."}, {"quantity": "energy to take up the last ligand from another reagent", "definition": "[the starting surface] + Zn(C₂H₅)₂ → [the surface with 1 C₂H₅ on its Sn atom and 1 F fewer] + ZnF(C₂H₅)", "eV": {"r²SCAN+rVV10": -1.3, "HSE06-D3(BJ)": -1.39, "rev-vdW-DF2": -1.4, "RPBE": -1.05, "ωB97M-V": -1.36}, "agreement": "The 4 methods with dispersion agree on the sign, and span 0.10 eV, or 8% of r²SCAN+rVV10's value. RPBE, without dispersion, has the same sign as r²SCAN+rVV10."}, {"quantity": "energy of the whole removal from this site by that reagent", "definition": "[the starting surface] + Zn(C₂H₅)₂ → [the surface without its Sn atom and 4 F] + SnF₃(C₂H₅) + ZnF(C₂H₅)", "eV": {"r²SCAN+rVV10": 3.55, "HSE06-D3(BJ)": 2.98, "rev-vdW-DF2": 2.2, "RPBE": 0.46, "ωB97M-V": 3.25}, "agreement": "The 4 methods with dispersion agree on the sign, and span 1.35 eV, or 38% of r²SCAN+rVV10's value. RPBE, without dispersion, has the same sign as r²SCAN+rVV10."}], "states": {"about": "All of these are r²SCAN+rVV10's, unless a key names another method. An atom's number is its place in the cell, and a bonded neighbour is any atom within about 1.3 times the sum of the covalent radii. A slab's gap and edges are those of the whole thin slab at its k-points, surface states and underside included, so they aren't the material's own. Where a molecule has no bound empty level, its LUMO is a state of its box. The dipole is the whole cell's, and is positive where its positive end is on top. Numbers differ from state to state. Positions are those of the reacting atom, its ligands and their bonded neighbours, or of the atoms around a vacancy, with the vacuum along +z.", "each": [{"state": "the starting surface", "formula": "Sn₃₀F₁₂₀", "bonded_neighbours_Å": {"Sn13": "F79 1.87, F80 1.89, F78 2.03, F83 2.03, F117 2.03, F92 2.03"}, "bonds_that_tie_it_to_the_surface_Å": {"Sn13": [2.03, 2.03, 2.03, 2.03]}, "bader_charges_e": {"Sn13": 2.87}, "gap_eV": {"r²SCAN+rVV10": 4.47, "HSE06-D3(BJ)": 5.94}, "band_edges_from_the_vacuum_eV": {"r²SCAN+rVV10": {"highest_filled": -11.32, "lowest_empty": -6.85}, "HSE06-D3(BJ)": {"highest_filled": -12.55, "lowest_empty": -6.61}}, "dipole_e_Å": 0.0, "positions_Å": "Sn13 6.42 0.00 15.54; F78 7.06 1.93 15.56; F79 6.42 0.00 17.41; F80 6.42 0.00 13.65; F83 8.35 -0.64 15.56; F92 5.78 -1.93 15.56; F117 4.49 0.64 15.56"}, {"state": "the surface with 1 C₂H₅ on its Sn atom and 1 F fewer", "formula": "Sn₃₀C₂H₅F₁₁₉", "other_starts_relaxed_by_dft_lie_higher_by_eV": [0.0, 0.0], "bonded_neighbours_Å": {"Sn13": "F79 1.90, F91 2.10, F116 2.10, F82 2.10, F78 2.10, C150 2.13"}, "bonds_that_tie_it_to_the_surface_Å": {"Sn13": [2.1, 2.1, 2.1, 2.1]}, "ligands'_bonds_to_metal_atoms_Å": ["C₂H₅: C150–Sn13 2.13"], "rise_from_its_starting_place_Å": 0.17, "bader_charges_e": {"Sn13": 2.41, "C150": -0.32, "sum over the ligands": -0.06}, "gap_eV": {"r²SCAN+rVV10": 3.0, "HSE06-D3(BJ)": 3.87}, "band_edges_from_the_vacuum_eV": {"r²SCAN+rVV10": {"highest_filled": -9.16, "lowest_empty": -6.16}, "HSE06-D3(BJ)": {"highest_filled": -9.78, "lowest_empty": -5.91}}, "dipole_e_Å": 0.62, "positions_Å": "Sn13 6.42 0.00 15.71; F78 7.07 2.00 15.60; F79 6.45 0.01 13.82; F82 8.41 -0.66 15.60; F91 5.77 -1.99 15.53; F116 4.43 0.65 15.52; C150 6.35 -0.01 17.84; C151 7.59 0.57 18.50; H152 6.18 -1.06 18.08; H153 5.44 0.54 18.06; H154 7.74 1.62 18.23; H155 8.49 0.00 18.26; H156 7.45 0.52 19.58"}, {"state": "C₂H₆", "formula": "C₂H₆", "bonded_neighbours_Å": {"H1": "C2 1.09"}, "bader_charges_e": {"H1": -0.02, "C2": 0.06}}, {"state": "HF", "formula": "HF", "bonded_neighbours_Å": {"H1": "F2 0.92"}, "bader_charges_e": {"H1": 0.72, "F2": -0.72}}, {"state": "the surface without its Sn atom and 4 F", "formula": "Sn₂₉F₁₁₆", "other_starts_relaxed_by_dft_lie_higher_by_eV": [0.0, 0.07, 0.16], "bonded_neighbours_Å": {"F82": "Sn4 1.90", "F78": "Sn21 1.90", "F77": "Sn10 1.86", "F79": "Sn20 1.90", "Sn21": "F113 1.88, F78 1.90, F114 1.92, F123 2.08, F112 2.10, F143 2.13", "Sn15": "F92 1.86, F93 1.88, F102 2.00, F124 2.01, F91 2.04", "Sn10": "F77 1.86, F70 1.88, F67 2.00, F68 2.01, F69 2.04", "Sn20": "F105 1.89, F79 1.90, F111 2.02, F75 2.03, F99 2.04, F110 2.04"}, "gap_eV": {"r²SCAN+rVV10": 3.42, "HSE06-D3(BJ)": 4.88}, "dipole_e_Å": 0.05, "positions_Å": "Sn10 7.72 16.62 15.20; Sn15 5.11 9.08 15.18; Sn20 5.14 15.41 11.73; Sn21 2.71 14.12 15.61; F77 7.22 15.30 16.40; F78 4.50 13.52 15.63; F79 5.30 15.49 13.62; F82 8.34 12.18 15.63"}, {"state": "SnF₃(C₂H₅)", "formula": "SnC₂H₅F₃", "bonded_neighbours_Å": {"Sn1": "F2 1.91, F3 1.91, F4 1.91, C5 2.13"}, "bader_charges_e": {"Sn1": 2.32, "F2": -0.72, "F3": -0.72, "F4": -0.72, "C5": -0.33}, "homo_lumo_gap_eV": {"r²SCAN+rVV10": 5.83, "HSE06-D3(BJ)": 6.79}, "positions_Å": "Sn1 8.55 7.36 8.09; F2 9.98 6.31 7.41; F3 7.06 6.17 8.08; F4 8.96 7.55 9.95; C5 8.15 9.21 7.11; C6 6.91 9.89 7.68; H7 8.05 8.97 6.05; H8 9.05 9.81 7.23; H9 6.02 9.27 7.56; H10 6.73 10.83 7.16; H11 7.02 10.12 8.74"}, {"state": "SnF₄", "formula": "SnF₄", "bonded_neighbours_Å": {"Sn1": "F5 1.88, F4 1.88, F2 1.88, F3 1.88"}, "bader_charges_e": {"Sn1": 2.72, "F5": -0.68}}, {"state": "Zn(C₂H₅)₂", "formula": "ZnC₄H₁₀", "bonded_neighbours_Å": {"Zn1": "C2 1.93, C9 1.93"}, "bader_charges_e": {"Zn1": 0.78, "C9": -0.31}}, {"state": "ZnF(C₂H₅)", "formula": "ZnC₂H₅F", "bonded_neighbours_Å": {"Zn1": "F2 1.74, C3 1.90"}, "bader_charges_e": {"Zn1": 0.99, "F2": -0.72, "C3": -0.27}}]}, "run_times": ["r²SCAN+rVV10 relaxation in our DFT code, with the learned potential PET-MAD choosing the steps, 13 runs (145 to 156 atoms): 55 to 224 s each on 16 vCPUs (AMD EPYC, Intel Xeon).", "r²SCAN+rVV10 single point in our DFT code, with a search for lower electronic states, 13 runs (145 to 156 atoms): 74 to 336 s each on 16 vCPUs (AMD EPYC, AMD EPYC 9755, Intel Xeon).", "search for low forms with the learned potential PET-MAD and D3(BJ), 5 runs (145 to 156 atoms): 1,946 to 8,498 s each on 16 vCPUs (AMD EPYC, Intel Xeon).", "search for low forms with the learned potential PET-MAD and D3(BJ) (150 atoms): 3,029 s on 32 vCPUs (AMD EPYC).", "rev-vdW-DF2 single point in our DFT code, with a search for lower electronic states, 4 runs (145 to 156 atoms): 54 to 141 s each on 16 vCPUs (AMD EPYC, AMD EPYC 9755).", "RPBE single point in our DFT code, with a search for lower electronic states, 4 runs (145 to 156 atoms): 41 to 149 s each on 16 vCPUs (AMD EPYC, AMD EPYC 9755).", "HSE06-D3(BJ) single point in our DFT code, with a search for lower electronic states, 2 runs (145 to 150 atoms): 19 to 20 s each on one H200.", "ωB97M-V single point in our DFT code, with a search for lower electronic states, 2 runs (145 to 150 atoms): 34 to 40 s each on one H200.", "HSE06-D3(BJ) single point in our DFT code, with a search for lower electronic states, 2 runs (145 to 156 atoms): 587 to 650 s each on 16 vCPUs (AMD EPYC, Intel Xeon 6975P-C).", "a run of our DFT code that needed more memory (156 atoms): 1,228 s on 16 vCPUs (AMD EPYC 9755).", "ωB97M-V single point in our DFT code, with a search for lower electronic states (156 atoms): 47 s on one H100.", "search for a molecule's low forms with the learned potential OrbMol-v2, 6 runs (2 to 15 atoms): 11 to 43 s each on 8 vCPUs (AMD EPYC, Intel Xeon).", "r²SCAN+rVV10 relaxation of a molecule in our DFT code, with the learned potential OrbMol-v2 choosing the steps, 6 runs (2 to 15 atoms): 12 to 27 s each on 16 vCPUs (AMD EPYC, Intel Xeon).", "r²SCAN+rVV10 single point of a molecule in our DFT code, with a search for lower electronic states, 6 runs (2 to 15 atoms): 32 to 129 s each on 8 vCPUs (AMD EPYC, Intel Xeon).", "rev-vdW-DF2 single point of a molecule in our DFT code, with a search for lower electronic states, 6 runs (2 to 15 atoms): 18 to 107 s each on 8 vCPUs (AMD EPYC, Intel Xeon).", "RPBE single point of a molecule in our DFT code, with a search for lower electronic states, 6 runs (2 to 15 atoms): 9 to 67 s each on 8 vCPUs (AMD EPYC, Intel Xeon).", "HSE06-D3(BJ) single point of a molecule in our DFT code, with a search for lower electronic states, 2 runs (2 to 8 atoms): 19 to 24 s each on 8 vCPUs (AMD EPYC).", "ωB97M-V single point of a molecule in our DFT code, with a search for lower electronic states, 2 runs (2 to 8 atoms): 65 to 66 s each on 8 vCPUs (AMD EPYC).", "HSE06-D3(BJ) single point of a molecule in our DFT code, with a search for lower electronic states (11 atoms): 10 s on one H100.", "ωB97M-V single point of a molecule in our DFT code, with a search for lower electronic states (11 atoms): 18 s on one H100.", "HSE06-D3(BJ) single point of a molecule in our DFT code, with a search for lower electronic states, 3 runs (5 to 15 atoms): 10 to 13 s each on one H200.", "ωB97M-V single point of a molecule in our DFT code, with a search for lower electronic states, 3 runs (5 to 15 atoms): 13 to 20 s each on one H200.", "ωB97M-V single point in our DFT code, with a search for lower electronic states (145 atoms): 1,337 s on 16 vCPUs (AMD EPYC).", "r²SCAN+rVV10 single point of the bulk crystal in our DFT code, with a search for lower electronic states (5 atoms): 7 s on 16 vCPUs (AMD EPYC).", "rev-vdW-DF2 single point of the bulk crystal in our DFT code, with a search for lower electronic states (5 atoms): 5 s on 16 vCPUs (AMD EPYC).", "RPBE single point of the bulk crystal in our DFT code, with a search for lower electronic states (5 atoms): 6 s on 16 vCPUs (AMD EPYC).", "HSE06-D3(BJ) single point of the bulk crystal in our DFT code, with a search for lower electronic states (5 atoms): 16 s on one H200.", "ωB97M-V single point of the bulk crystal in our DFT code, with a search for lower electronic states (5 atoms): 18 s on one H100."]}